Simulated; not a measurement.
{"formula": "Y2FeIr2", "space_group": "Immm", "property": "Bader charges", "method": {"name": "r²SCAN, with Bader's analysis of the density", "program": "our DFT code", "known_error": "In our tests on over 100 crystals, our DFT code's and VASP's mean charges of an element differed by 0.01 e in the median, and by about 0.3 e at most, in perchlorates, where our DFT code's match a calculation with all the electrons."}, "notes": ["A Bader charge is not an oxidation state: in a salt it's usually smaller, and in an alloy it also counts how the atoms share the space.", "Our own script averages the atoms' charges, and gives any maximum of the density on a bond between two like atoms of a non-metal or metalloid to those atoms.", "Electrons between the atoms, as in an electride, count as an atom's unless the density has a maximum there.", "The values leave out spin–orbit coupling.", "The remaining notes are on the crystal's structure and ground state.", "r²SCAN puts the magnetic metals Cr, Fe and Co too low in energy beside many of their compounds, so one that has been made can seem unstable, most of all where that element is among its competing phases.", "r²SCAN can give a metal moments that are too large, or that the real one lacks, and can choose the wrong order."], "caution": "The crystal's structure or ground state is in some doubt; see the notes after the results.", "values": {"mean_charges_e": {"Y": 1.69, "Fe": 0.17, "Ir": -1.77}, "mean_basin_volumes_Å3": {"Y": 15.1, "Fe": 15.8, "Ir": 26.5}}, "structure": {"cell": {"a": 4.06, "b": 5.721, "c": 8.515}, "sites": [["Y", "4i", 0, 0, 0.296], ["Fe", "2b", 0, 0.5, 0.5], ["Ir", "4g", 0, 0.2646, 0]], "relaxed_in": "r²SCAN", "starting_structure": "a calculated one from the Alexandria database"}, "ground_state": {"method": "r²SCAN", "program": "our DFT code", "energy_above_hull_meV_per_atom": 2, "magnetic_order": "antiferromagnetic"}, "notes_on_the_results": {"notes": ["The remaining notes are on the crystal's structure and ground state.", "In its magnetic order, a distortion strains the crystal by up to 0.2%, which is averaged out in the structure that is given."]}, "run_times": {"this_property": ["Our DFT code, r²SCAN single point with Bader charges (10 atoms, 540 k-points, spin-polarised): 53 s on 16 vCPUs (AMD EPYC)."]}}